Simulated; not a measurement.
{"formula": "Zr3Pd4Bi2Sb2", "space_group": "I-42m", "property": "refractive index and optical absorption", "method": {"name": "r²SCAN by independent particles, moved to HSE06's gap, without excitons, local fields, phonons or spin–orbit coupling", "program": "dft", "known_error": "In our tests on 54 crystals with direct gaps over 1.2 eV, it missed the refractive index measured below the gap by 3% on average, while Abbe numbers were about a quarter too high, and absorption near the edge was often only half the measured."}, "notes": ["If p, d or f levels of Bi and Sb form a band edge, spin–orbit coupling mixes them, which can brighten a weak or forbidden transition, though not one that parity forbids.", "The onsets share the error of HSE06's gap. In our tests on nine compounds of Pd, Pt or Ir without moments, none an oxide, fluoride or chloride, HSE06 missed the measured gap by 0.3 eV on average, either way.", "The remaining notes are on the crystal's structure and ground state.", "Without spin–orbit coupling, the gap in r²SCAN of a compound of Pb, Bi or Po can be far wider than the real one, as it is in PbTe and Bi₂Te₃."], "caution": "Some of these results are doubtful; see the notes after them.", "values": {"refractive_index_at_long_wavelengths": 4.22, "electronic_permittivity": 17.8, "refractive_index_at_589_nm": 5.13, "refractive_index_at_589_nm_by_polarisation": {"across c": 5.32, "along c": 4.77}, "birefringence_at_long_wavelengths": 0.036, "birefringence_at_589_nm": 0.555, "abbe_number": null, "onset_of_direct_absorption_at_1_per_μm_eV": 1.42, "onset_above_band_gap_eV": 0.83, "onset_of_direct_absorption_at_10_per_μm_eV": 1.64, "direct_absorption_at_589_nm_per_μm": 52, "efficiency_of_an_ideal_solar_cell_0.5_μm_thick_by_direct_absorption_percent": 9.1}, "structure": {"cell": {"a": 6.389, "c": 12.739}, "sites": [["Zr", "2a", 0, 0, 0], ["Zr", "4d", 0, 0.5, 0.25], ["Pd", "8i", 0.2383, 0.2383, 0.1331], ["Bi", "4c", 0, 0.5, 0], ["Sb", "4e", 0, 0, 0.2604]], "relaxed_in": "r²SCAN", "starting_structure": "a calculated one from the Open Quantum Materials Database"}, "ground_state": {"method": "r²SCAN", "program": "dft", "energy_above_hull_meV_per_atom": 0, "magnetic_order": "none"}, "notes_on_the_results": {"notes": ["Every transition is moved up by 0.19 eV, which makes the least direct gap 1.31 eV, as in HSE06. The band gap in HSE06 is 0.59 eV, and without phonons nothing is absorbed between the two.", "The transition across r²SCAN's least direct gap, at Γ, is weak: its Kane energy 2|p|²/m is 0.19 eV, as a mean over polarisations (0.28 across c and 0.00 along c). That is summed over the 2 transitions within about 0.03 eV of the lowest. The first transition at that point whose mean Kane energy is 1 eV or more lies 0.93 eV higher.", "The polarisations' onsets lie close together: their spread, from where one reaches 1 per μm to where all do, is 0.03 eV.", "Up to 8 eV, the mean ε₂, smoothed, has a peak of 27 at 2.3 eV.", "Light of 589 nm lies above the direct gap, so the index there is the real part of a complex one, which we haven't tested and which can change fast with the wavelength. The mean index doesn't rise from 656 nm to 486, where it is 5.95 and 4.15, so it has no Abbe number.", "Sunlight (AM1.5G) offers 62.9 mA/cm² above the band gap of 0.59 eV, of which a film 500 nm thick on a mirror, with no reflection at its front, absorbs 32.7 by direct transitions. With only the radiative loss of a perfect absorber with that gap, a film's efficiency would be 9.1%. With so indirect a gap a real film also absorbs with a phonon's help, as silicon does, and could be far more efficient.", "Spin–orbit coupling, which is left out, narrows the least direct gap by 0.06 eV, and may move the onsets by as much."]}, "run_times": {"this_property": ["HSE06 single point with band energies (11 atoms, 75 k-points, bands at 8 k-points): 79 s on 16 vCPUs (AMD EPYC).", "r²SCAN single point with independent-particle optics, 2 runs (11 atoms, 147 k-points): 35 s (1 k-point for the optics, 52 empty bands) and 9.3 min (84 empty bands) on 4 vCPUs (AMD EPYC).", "Together these used 61 vCPU-minutes."]}}